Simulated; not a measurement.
{"formula": "LaPd4Zn2Al", "space_group": "R-3m", "property": "plasma frequency and Fermi velocity", "method": {"name": "r²SCAN", "program": "The DFT code and BoltzTraP2 26.3.1", "known_error": "In our tests on 28 metals, its plasma frequencies missed the measured ones by 13% in the median and were mostly too high, most of all in the magnets Fe and FeSn, at 1.7 and 2.6 times the measured."}, "notes": ["BoltzTraP2 interpolated the bands from 1008 irreducible k-points. The sums over the Fermi surface are at 300 K, without spin–orbit coupling. The plasma frequency is Drude's, unscreened. All electrons are taken to have one mean free path λ, which isn't calculated. Correlations that make electrons heavier are left out."], "values": {"plasma_frequency_eV": 4.94, "rms_fermi_velocity_1e5_m_per_s": 6.2, "resistivity_times_mean_free_path_1e-16_ohm_m2": 13.6, "lowest_plasma_frequency_eV": 4.31, "highest_plasma_frequency_eV": 5.23, "resistivity_times_mean_free_path_along_best_axis_1e-16_ohm_m2": 12.2, "resistivity_times_mean_free_path_along_worst_axis_1e-16_ohm_m2": 17.6}, "structure": {"cell": {"a": 4.279, "c": 26.267}, "sites": [["La", "3a", 0, 0, 0], ["Pd", "6c", 0, 0, 0.1345], ["Pd", "6c", 0, 0, 0.4049], ["Zn", "6c", 0, 0, 0.2369], ["Al", "3b", 0, 0, 0.5]], "relaxed_in": "r²SCAN", "starting_structure": "a calculated one from the Alexandria database"}, "ground_state": {"method": "r²SCAN", "program": "dft", "energy_above_hull_meV_per_atom": 56, "magnetic_order": "none"}, "notes_on_the_results": {"notes": ["The plasma frequency is 5.23 eV in the ab plane and 4.31 along c, with a root mean square of 4.94. On their own k-mesh, these sums have 0.42 states per eV and atom at the Fermi level.", "The resistivity times λ is 12.2 × 10⁻¹⁶ Ω m² in the ab plane and 17.6 along c, with a harmonic mean of 13.6."]}, "run_times": {"this_property": ["r²SCAN single point with band energies, 2 runs (8 atoms, 392 k-points): 18 s (bands at 66 k-points) and 25 s (bands at 144 k-points) on 4 vCPUs (AMD EPYC).", "r²SCAN single point with band energies, 5 runs (8 atoms, 392 k-points): from 9 s (bands at 320 k-points) to 21 s (bands at 1,008 k-points) on 16 vCPUs (AMD EPYC), summing to 64 s.", "BoltzTraP2, band interpolation and Boltzmann transport, 4 runs (8 atoms, 5 bands): from 12 s (66 irreducible k-points) to 18 s (1,008 irreducible k-points) on 4 vCPUs (AMD EPYC), summing to 56 s.", "Together these used 24 vCPU-minutes."]}}